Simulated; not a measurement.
{"formula": "CaIr2GeSi", "space_group": "I4mm", "property": "band gap", "method": {"name": "HSE06, without phonons or spin–orbit coupling", "program": "dft", "known_error": "In our tests HSE06 closed several narrow gaps, of up to 0.3 eV, and an optical one of 0.75 eV. A zero can also be false where the real crystal has a lower symmetry."}, "values": {"band_gap_eV": 0.0, "band_gap_with_spin_orbit_eV": null}, "structure": {"cell": {"a": 4.12, "c": 10.174}, "sites": [["Ca", "2a", 0, 0, 0], ["Ir", "4b", 0, 0.5, 0.2449], ["Ge", "2a", 0, 0, 0.3794], ["Si", "2a", 0, 0, 0.6305]], "relaxed_in": "r²SCAN", "starting_structure": "a guess, made by putting other elements into another crystal's structure, and relaxing or resizing it with learned potentials"}, "ground_state": {"method": "r²SCAN", "program": "dft", "energy_above_hull_meV_per_atom": 0, "band_gap_eV": 0.0, "band_gap_with_spin_orbit_eV": 0.0, "magnetic_order": "none"}, "notes_on_the_results": {"notes": ["HSE06 with spin–orbit coupling wasn't run, since so plain a metal would have no gap with it either."]}, "run_times": {"this_property": ["HSE06 single point with band energies (5 atoms, 243 k-points, bands at 7 k-points): 23 s on 16 vCPUs (AMD EPYC)."]}}